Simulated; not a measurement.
{"formula": "Sr2MgPd3Sb4", "space_group": "P-4m2", "property": "relaxed structure and formation energy", "method": {"name": "r²SCAN", "program": "dft", "known_error": "On compounds other than oxides and halides in our tests, it missed measured formation enthalpies by 0.06 eV per atom and volumes by 1.6% on average. Its competing phases and elements may have used any of our builds. Put on one zero, their energies agreed within 0.13 meV per atom in nine of ten, but about one magnetic run in fifty ended in another state."}, "notes": ["A learned potential took the relaxation's first steps, and DFT finished it. No distortion of lower symmetry was looked for, except any that an order of spins or orbitals brings, so the crystal may be unstable against one.", "The values with spin–orbit coupling rest on a further run, with no atom moved. All the others leave it out.", "The hull is built from a list of measured and predicted phases of these elements, in the same method. Most of those were relaxed by a learned potential and then loosely by DFT, which in a few left the potential's cell as it was.", "In our tests the cohesive energies of 22 transition metals missed by 0.4 eV per atom on average, and a compound carries its elements' errors in proportion.", "The states at the Fermi level are averaged over about 0.1 eV.", "A label such as Pd1 counts that element's sites, in the structure's order.", "Our list of phases has no other structure of this formula, so none was compared."], "values": {"formation_energy_eV_per_atom": -0.823, "energy_above_hull_meV_per_atom": 33, "cohesive_energy_eV_per_atom": 3.6, "band_gap_eV": 0.0, "states_at_fermi_level_per_eV_per_atom": 0.36, "unenhanced_sommerfeld_coefficient_mJ_per_K2_per_mol_of_atoms": 0.84, "density_g_per_cm3": 6.88, "volume_Å3_per_atom": 24.27, "magnetic_order": "none", "formation_energy_with_spin_orbit_eV_per_atom": -0.819, "band_gap_with_spin_orbit_eV": 0.0, "states_at_fermi_level_with_spin_orbit_per_eV_per_atom": 0.36, "dimensions_of_bonding": 3, "is_polar": false, "nearest_neighbours_Å": {"Pd–Sb": 2.67, "Mg–Sb": 2.82, "Sr–Sb": 3.51}, "neighbours": {"Sr": "8 Sb (4 at 3.51 and 4 at 3.62 Å), 6 Pd (4 at 3.54 and 2 at 3.72 Å) and 2 Mg at 3.72 Å", "Mg": "4 Sb at 2.82 Å, 4 Pd at 3.26 Å and 4 Sr at 3.72 Å", "Pd1": "4 Sb at 2.82 Å, 4 Mg at 3.26 Å and 4 Sr at 3.72 Å", "Pd2": "5 Sb (1 at 2.67 and 4 at 2.71 Å) and 4 Sr at 3.54 Å", "Sb1 and Sb2": "4 Pd at 2.71 Å, 4 Sb at 3.26 Å and 4 Sr at 3.62 Å [distorted cuboctahedron]", "Sb3": "3 Pd (1 at 2.67 and 2 at 2.82 Å), 2 Mg at 2.82 Å and 4 Sr at 3.51 Å"}, "lowest_mixture_of_other_formulas": [{"formula": "SrPd2Sb2", "space_group": "P4/nmm", "share_of_atoms": 0.75, "formation_energy_eV_per_atom": -0.828, "structure_is_from": "the Materials Project"}, {"formula": "SrMg2Sb2", "space_group": "P-3m1", "share_of_atoms": 0.25, "formation_energy_eV_per_atom": -0.942, "structure_is_from": "the Materials Project"}], "energy_above_that_mixture_meV_per_atom": 33}, "structure": {"cell": {"a": 4.607, "c": 11.438}, "sites": [["Sr", "2g", 0, 0.5, 0.2554], ["Mg", "1a", 0, 0, 0], ["Pd", "1b", 0.5, 0.5, 0], ["Pd", "2g", 0, 0.5, 0.6245], ["Sb", "1c", 0.5, 0.5, 0.5], ["Sb", "1d", 0, 0, 0.5], ["Sb", "2g", 0, 0.5, 0.858]], "relaxed_in": "r²SCAN", "before_relaxation": {"source": "a calculated one from the Alexandria database", "space_group": "P-4m2", "cell": {"a": 4.608, "c": 11.625}, "sites": [["Sr", "2g", 0, 0.5, 0.2532], ["Mg", "1a", 0, 0, 0], ["Pd", "1b", 0.5, 0.5, 0], ["Pd", "2g", 0, 0.5, 0.6281], ["Sb", "1c", 0.5, 0.5, 0.5], ["Sb", "1d", 0, 0, 0.5], ["Sb", "2g", 0, 0.5, 0.8583]]}}, "notes_on_the_results": {"notes": ["The formation energy is relative to fcc Sr (ferromagnetic in r²SCAN, unlike the real metal; the moments lower that metal by about 8 meV per Sr atom), hcp Mg, fcc Pd (ferromagnetic in r²SCAN, unlike the real metal; the moments lower that metal by about 10 meV per Pd atom) and rhombohedral Sb.", "No lower state came from starting with parallel spins."]}, "run_times": {"relaxation_and_ground_state": ["The learned potential PET-MAD, first guess at the structure, which DFT may not use (10 atoms): 9 s on 4 vCPUs (AMD EPYC).", "r²SCAN single point, 5 runs (10 atoms): from 14 s (128 k-points, light settings) to 30 s (384 k-points) on 4 vCPUs (AMD EPYC), summing to 1.8 min.", "r²SCAN relaxation (10 atoms, 192 k-points, 4 steps): 12 s on 16 vCPUs (AMD EPYC).", "r²SCAN single point with band energies (10 atoms, 196 k-points, bands at 101 k-points): 14 s on 16 vCPUs (AMD EPYC).", "r²SCAN single point with density of states (10 atoms, 147 k-points, 1,176-point k-mesh for the density of states): 15 s on 16 vCPUs (AMD EPYC).", "r²SCAN+SOC single point with density of states (10 atoms, 147 k-points, 1,176-point k-mesh for the density of states): 49 s on 16 vCPUs (AMD EPYC).", "Together these used 32 vCPU-minutes."]}}